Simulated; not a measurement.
{"formula": "HgIn2Te2Se2", "space_group": "P1", "property": "electric field gradients and quadrupole couplings", "method": {"name": "r²SCAN+rVV10", "program": "dft", "known_error": "These runs use's own PAW data, which differ from the ground state's."}, "notes": ["The gradients are for atoms at rest. Vzz is the tensor's principal value of largest size. A coupling is the size of eQVzz/h, for the isotope's tabulated quadrupole moment Q (Stone, IAEA, INDC(NDS)-0833, 2021). A site's number counts its element's sites in the structure's order.", "Spin–orbit coupling is left out, which can move the gradients at and beside Hg, In and Te. In our tests it moved some heavy elements' by next to nothing, and Bi's in Bi₂Se₃ by over half.", "We haven't compared a gradient at Hg with measurement, so the known error doesn't cover it.", "The remaining notes are on the crystal's structure and ground state.", "Without spin–orbit coupling, a narrow gap in r²SCAN+rVV10 of a compound of Sb, Te, Hg or Tl can be too wide as well as too narrow.", "With spin–orbit coupling a gap in r²SCAN+rVV10 is usually too narrow, so it needn't be nearer the real one than the gap without."], "caution": "Some of these results are doubtful; see the notes after them.", "values": {"sites": {"Hg": {"Vzz_1e21_V_per_m2": 4.15, "asymmetry": 0.91, "Vzz_axis": "at 60° to its shortest bond (to Se)", "isotope": "201Hg", "quadrupole_coupling_size_MHz": 38.8, "highest_NQR_line_MHz": 21.9}, "In1": {"Vzz_1e21_V_per_m2": 2.73, "asymmetry": 0.3, "isotope": "115In", "quadrupole_coupling_size_MHz": 51.0, "highest_NQR_line_MHz": 8.44}, "In2": {"Vzz_1e21_V_per_m2": -2.42, "asymmetry": 0.33, "isotope": "115In", "quadrupole_coupling_size_MHz": 45.1, "highest_NQR_line_MHz": 7.45}, "Te1": {"Vzz_1e21_V_per_m2": -19.9, "asymmetry": 0.33}, "Te2": {"Vzz_1e21_V_per_m2": -19.7, "asymmetry": 0.35}, "Se1": {"Vzz_1e21_V_per_m2": -15.3, "asymmetry": 0.44}, "Se2": {"Vzz_1e21_V_per_m2": -15.4, "asymmetry": 0.52}}}, "structure": {"cell": {"a": 6.029, "b": 6.127, "c": 7.359, "alpha": 113.71, "beta": 113.88, "gamma": 90.1}, "sites": [["Hg", "1a", 0, 0, 0], ["In", "1a", 0.2661, 0.7509, 0.4947], ["In", "1a", 0.4951, 0.5172, 0.9909], ["Te", "1a", 0.0793, 0.141, 0.7091], ["Te", "1a", 0.8546, 0.3718, 0.2795], ["Se", "1a", 0.4054, 0.8975, 0.2616], ["Se", "1a", 0.6314, 0.6006, 0.7274]], "relaxed_in": "r²SCAN+rVV10", "starting_structure": "a calculated one from the Open Quantum Materials Database"}, "ground_state": {"method": "r²SCAN+rVV10", "program": "dft", "energy_above_hull_meV_per_atom": 10, "magnetic_order": "none"}, "notes_on_the_results": {"notes": ["Where the asymmetry is near 1, Vzz's sign and axis say little."]}, "run_times": {"this_property": ["r²SCAN+rVV10 single point with electric field gradients (7 atoms, 180 k-points): 47 s on 4 vCPUs (Intel Xeon)."]}}